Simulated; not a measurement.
{"material": "amorphous Sr₀.₆Ta₀.₄O₁.₆ on Si", "family": "amorphous insulators on silicon, germanium and other cubic channels", "design": {"channel": "Si", "host": "Sr", "guest": "Ta", "share": 0.4, "nitrogen": 0}, "what": "one periodic stack of amorphous Sr₀.₆Ta₀.₄O₁.₆ and Si(001), with two interfaces", "formula": "Sr24Ta16O80Si88", "method": "A stack is periodic, with two abrupt interfaces on Si(001), and has no native oxide, interlayer, hydrogen or fixed charge. The insulator has just enough extra anions to take the electrons of the faces' cut bonds. The insulator was melted and quenched between the faces by the learned potential PET-MAD, with every mass set to 25 u, under restraints that keep the channel whole, its back bonds free of anions, the anions apart and the film unpolarised. Then r²SCAN relaxed it for up to about eight steps at one k-point, with the channel's inner planes held, and lined up the two sides by the potentials at their atoms. The insulator's edges are medians over 6 cells of the glass alone, which PET-MAD quenched and r²SCAN relaxed. They are from PBE0 with 1/ε∞ of exact exchange, in one snapshot of PET-MAD's zero-point and 300 K vibrations. The channel's edges are HSE06's at r²SCAN's lattice, with the valence edge raised as spin–orbit coupling raises r²SCAN's. The code is our DFT code, but for the channel's lattice and spin–orbit shift and the glass's ε∞, which are VASP's.", "check_against_measurements": {"summary": "This method failed its check, against internal photoemission from one group on 12 channels and photoemission from seven groups on silicon. Between channels, a change in the insulator's conduction edge over the channel's valence edge was 0.68 eV off (root mean square), where 0.5 was allowed and predicting no change gives 0.70. A change of insulator was 0.69 eV off for electrons, against 0.64, and 0.87 for holes, against 0.92. Without silica, both were about twice as far off as predicting no change. Against internal photoemission, the conduction edges of insulators other than silica lay 0.5 eV too low on silicon, on average, and 0.5 eV too high on germanium. Barriers for holes were 0.7 eV too high on average, and Al₂O₃'s and HfO₂'s on silicon 0.9 to 2.3 eV too high. Nine of the alloy channels weren't compared, SiGe among them. The channel's gap, which the barrier for electrons subtracts, is unchecked, as are the density, the permittivity and the bonds.", "properties": {}}, "caveats": ["The potential feels no long-range field, and it sets where the ions near the interface end up, and so the interface's dipole. Melting eight pairs again in r²SCAN moved their mean barriers by up to 0.7 eV, and the standard errors leave that out.", "A stack has a gap if r²SCAN gives it over 0.3 eV at its one k-point. The others are averaged in, and the mean is unsound if they are the majority.", "By our own rule, a cell is partly crystallised if its cations' strongest Bragg peak is over half a perfect crystal's. Glassy ones have 0.15 to 0.4 of it, and some lie between.", "The hybrid's gaps of these glasses can miss those of real films by about 2 eV either way. Silica's is 9.9 eV against a measured 8.9 (Afanas'ev and Stesmans, 2000)."], "this_stack": {"electron_barrier_ev": 1.072, "hole_barrier_ev": 3.975, "r2scan_gap_at_one_k_point_ev": 1.21}, "mean_of_all_stacks": {"electron_barrier_ev": 1.195, "hole_barrier_ev": 3.852, "percent_with_a_gap": 100.0}, "partly_crystallised": false, "strongest_bragg_peak_of_the_cations": 0.205, "mean_atom_of_the_channel_faces": {"bonds_to_insulator_anions": 2.0, "bonds_to_insulator_cations": 0.0, "bonds_along_the_face": 0.0, "share_with_under_four_bonds": 0.0}, "largest_force_left_ev_angstrom": 0.083, "quench_ps": 13.8, "structure_from_learned_potential": {"lattice_angstrom": [[10.88, 0.0, 0.0], [0.0, 10.88, 0.0], [0.0, 0.0, 33.963]], "sites_fractional": [["Si", 0.9804, 0.9722, 0.4094], ["Si", 0.2684, 0.2592, 0.3985], ["Si", 0.9727, 0.4806, 0.3977], ["Si", 0.2683, 0.78, 0.3939], ["Si", 0.484, 0.9858, 0.4022], ["Si", 0.7627, 0.2746, 0.4064], ["Si", 0.4803, 0.4757, 0.4016], ["Si", 0.7749, 0.7574, 0.4041], ["Si", 0.1207, 0.3689, 0.3613], ["Si", 0.3794, 0.1218, 0.3589], ["Si", 0.1178, 0.8854, 0.3595], ["Si", 0.3775, 0.6237, 0.3616], ["Si", 0.6269, 0.3744, 0.3615], ["Si", 0.8731, 0.1227, 0.3683], ["Si", 0.631, 0.8727, 0.365], ["Si", 0.8744, 0.6277, 0.3584], ["Si", 0.9946, 0.2431, 0.3225], ["Si", 0.2491, 0.0026, 0.3194], ["Si", 0.0021, 0.7511, 0.3197], ["Si", 0.2469, 0.4997, 0.3215], ["Si", 0.5028, 0.2509, 0.3202], ["Si", 0.7502, 0.0021, 0.3236], ["Si", 0.5039, 0.7517, 0.3221], ["Si", 0.748, 0.5004, 0.3202], ["Si", 0.125, 0.125, 0.2803], ["Si", 0.375, 0.375, 0.2803], ["Si", 0.125, 0.625, 0.2803], ["Si", 0.375, 0.875, 0.2803], ["Si", 0.625, 0.125, 0.2803], ["Si", 0.875, 0.375, 0.2803], ["Si", 0.625, 0.625, 0.2803], ["Si", 0.875, 0.875, 0.2803], ["Si", 0.0, 0.0, 0.2403], ["Si", 0.25, 0.25, 0.2403], ["Si", 0.0, 0.5, 0.2403], ["Si", 0.25, 0.75, 0.2403], ["Si", 0.5, 0.0, 0.2403], ["Si", 0.75, 0.25, 0.2403], ["Si", 0.5, 0.5, 0.2403], ["Si", 0.75, 0.75, 0.2403], ["Si", 0.125, 0.375, 0.2002], ["Si", 0.375, 0.125, 0.2002], ["Si", 0.125, 0.875, 0.2002], ["Si", 0.375, 0.625, 0.2002], ["Si", 0.625, 0.375, 0.2002], ["Si", 0.875, 0.125, 0.2002], ["Si", 0.625, 0.875, 0.2002], ["Si", 0.875, 0.625, 0.2002], ["Si", 0.0, 0.25, 0.1602], ["Si", 0.25, 0.0, 0.1602], ["Si", 0.0, 0.75, 0.1602], ["Si", 0.25, 0.5, 0.1602], ["Si", 0.5, 0.25, 0.1602], ["Si", 0.75, 0.0, 0.1602], ["Si", 0.5, 0.75, 0.1602], ["Si", 0.75, 0.5, 0.1602], ["Si", 0.125, 0.125, 0.1201], ["Si", 0.375, 0.375, 0.1201], ["Si", 0.125, 0.625, 0.1201], ["Si", 0.375, 0.875, 0.1201], ["Si", 0.625, 0.125, 0.1201], ["Si", 0.875, 0.375, 0.1201], ["Si", 0.625, 0.625, 0.1201], ["Si", 0.875, 0.875, 0.1201], ["Si", 0.0042, 0.0013, 0.0799], ["Si", 0.2453, 0.2508, 0.0788], ["Si", 0.0002, 0.5022, 0.0787], ["Si", 0.2496, 0.7483, 0.0794], ["Si", 0.5042, 0.9983, 0.0802], ["Si", 0.7473, 0.2504, 0.0804], ["Si", 0.5006, 0.5005, 0.0795], ["Si", 0.7494, 0.7485, 0.0785], ["Si", 0.1203, 0.3777, 0.0366], ["Si", 0.3789, 0.124, 0.0419], ["Si", 0.1298, 0.8767, 0.0388], ["Si", 0.3735, 0.6222, 0.0386], ["Si", 0.6201, 0.3695, 0.0394], ["Si", 0.8795, 0.1324, 0.0415], ["Si", 0.6275, 0.8769, 0.0375], ["Si", 0.8747, 0.6243, 0.0372], ["Si", 0.9685, 0.2766, 0.9963], ["Si", 0.2785, 0.9886, 0.9999], ["Si", 0.9839, 0.7722, 0.9988], ["Si", 0.2728, 0.4753, 0.9972], ["Si", 0.4794, 0.2576, 0.9981], ["Si", 0.7779, 0.9928, 0.0011], ["Si", 0.4765, 0.7695, 0.9999], ["Si", 0.7573, 0.4801, 0.0002], ["O", 0.7341, 0.6783, 0.4406], ["O", 0.6122, 0.8676, 0.594], ["O", 0.8745, 0.0944, 0.8055], ["O", 0.1373, 0.4146, 0.7916], ["O", 0.9471, 0.8338, 0.5884], ["O", 0.2564, 0.9122, 0.8048], ["O", 0.1623, 0.832, 0.8866], ["O", 0.772, 0.8429, 0.8248], ["O", 0.6306, 0.069, 0.6477], ["Ta", 0.7888, 0.4684, 0.8459], ["Sr", 0.7137, 0.2531, 0.9227], ["O", 0.0401, 0.0015, 0.4515], ["Ta", 0.2567, 0.943, 0.86], ["O", 0.6198, 0.7448, 0.7467], ["O", 0.8661, 0.8412, 0.6758], ["Sr", 0.4787, 0.4901, 0.821], ["O", 0.9545, 0.5789, 0.8409], ["Sr", 0.2628, 0.3488, 0.7398], ["Ta", 0.2922, 0.9775, 0.5697], ["O", 0.2342, 0.512, 0.9535], ["O", 0.1987, 0.7604, 0.4374], ["O", 0.0503, 0.6503, 0.6444], ["Sr", 0.0311, 0.9996, 0.9411], ["Ta", 0.8075, 0.9999, 0.845], ["Sr", 0.1007, 0.2541, 0.6218], ["O", 0.3676, 0.3571, 0.9883], ["O", 0.2404, 0.2179, 0.4431], ["O", 0.9063, 0.5537, 0.7172], ["O", 0.1182, 0.8978, 0.7369], ["Sr", 0.7023, 0.5155, 0.6855], ["O", 0.1154, 0.0869, 0.6744], ["Sr", 0.3169, 0.4063, 0.4768], ["O", 0.3803, 0.8812, 0.9855], ["O", 0.8891, 0.2944, 0.6013], ["Sr", 0.2201, 0.2771, 0.9274], ["O", 0.451, 0.0258, 0.547], ["O", 0.0173, 0.2206, 0.9555], ["O", 0.7477, 0.0571, 0.96], ["Sr", 0.6996, 0.9513, 0.7069], ["O", 0.8808, 0.8602, 0.4162], ["O", 0.1115, 0.6928, 0.7966], ["O", 0.6792, 0.0712, 0.8733], ["Sr", 0.0666, 0.2087, 0.8282], ["O", 0.0927, 0.1801, 0.7552], ["O", 0.3803, 0.6999, 0.7836], ["Ta", 0.1214, 0.5092, 0.836], ["O", 0.1116, 0.4036, 0.6843], ["O", 0.2238, 0.8964, 0.5253], ["O", 0.4148, 0.9056, 0.8756], ["Sr", 0.314, 0.6769, 0.9133], ["O", 0.1127, 0.3814, 0.872], ["Sr", 0.8425, 0.2605, 0.7611], ["O", 0.8848, 0.888, 0.9919], ["O", 0.5327, 0.6589, 0.6741], ["Ta", 0.9039, 0.7487, 0.6329], ["O", 0.5318, 0.64, 0.8787], ["Ta", 0.0466, 0.0529, 0.7226], ["Ta", 0.5665, 0.0261, 0.5982], ["Sr", 0.5006, 0.2445, 0.663], ["O", 0.6801, 0.5318, 0.9629], ["O", 0.5119, 0.7171, 0.9561], ["O", 0.5098, 0.4961, 0.4475], ["O", 0.4036, 0.0476, 0.6196], ["Ta", 0.6469, 0.6505, 0.9187], ["O", 0.4944, 0.0438, 0.4454], ["Sr", 0.1752, 0.6691, 0.5709], ["O", 0.172, 0.4157, 0.5681], ["O", 0.174, 0.631, 0.7256], ["O", 0.641, 0.3877, 0.6274], ["O", 0.4154, 0.3211, 0.5334], ["Sr", 0.5436, 0.8345, 0.8154], ["O", 0.0226, 0.5437, 0.4395], ["Sr", 0.5653, 0.1696, 0.5003], ["O", 0.365, 0.3759, 0.4046], ["Ta", 0.4757, 0.6756, 0.7262], ["O", 0.7168, 0.54, 0.8023], ["O", 0.3817, 0.5634, 0.5805], ["O", 0.8653, 0.3881, 0.4152], ["O", 0.2092, 0.5845, 0.5014], ["O", 0.2346, 0.0576, 0.9608], ["Sr", 0.56, 0.9755, 0.9288], ["O", 0.6543, 0.3847, 0.8664], ["Sr", 0.5672, 0.6556, 0.6037], ["O", 0.6347, 0.2586, 0.7313], ["Sr", 0.2649, 0.002, 0.4625], ["O", 0.7017, 0.257, 0.449], ["O", 0.0344, 0.7487, 0.9555], ["Sr", 0.2871, 0.9414, 0.67], ["O", 0.7158, 0.8027, 0.9161], ["Ta", 0.3365, 0.3989, 0.5766], ["O", 0.5736, 0.0243, 0.7743], ["O", 0.938, 0.9764, 0.8784], ["Sr", 0.0043, 0.9522, 0.5295], ["Sr", 0.7183, 0.4884, 0.4725], ["O", 0.7191, 0.4106, 0.5418], ["O", 0.2697, 0.8451, 0.6042], ["Sr", 0.9371, 0.7445, 0.8912], ["Ta", 0.2278, 0.7737, 0.7672], ["O", 0.2058, 0.1001, 0.8735], ["O", 0.8787, 0.0744, 0.7203], ["O", 0.3937, 0.1541, 0.719], ["O", 0.8813, 0.338, 0.8271], ["O", 0.523, 0.201, 0.9567], ["Ta", 0.0992, 0.6646, 0.4712], ["O", 0.429, 0.2801, 0.793], ["O", 0.6624, 0.1563, 0.5697], ["O", 0.4608, 0.5084, 0.7372], ["O", 0.2731, 0.57, 0.852], ["O", 0.8528, 0.3712, 0.9832], ["Ta", 0.7311, 0.3148, 0.5859], ["Ta", 0.0603, 0.56, 0.6934], ["O", 0.7876, 0.5743, 0.8943], ["O", 0.3715, 0.8809, 0.4086], ["O", 0.3358, 0.3167, 0.6243], ["O", 0.3468, 0.7976, 0.7182], ["Ta", 0.5098, 0.1755, 0.7589], ["Sr", 0.8729, 0.6907, 0.7805], ["O", 0.7791, 0.635, 0.6275], ["O", 0.1632, 0.087, 0.5743], ["O", 0.0031, 0.7398, 0.507]]}, "structure_after_r2scan": {"lattice_angstrom": [[10.88, 0.0, 0.0], [0.0, 10.88, 0.0], [0.0, 0.0, 33.963]], "sites_fractional": [["Si", 0.9795, 0.9674, 0.409], ["Si", 0.2685, 0.2599, 0.397], ["Si", 0.9745, 0.4757, 0.3963], ["Si", 0.2718, 0.7762, 0.3929], ["Si", 0.4846, 0.9845, 0.4006], ["Si", 0.7638, 0.271, 0.405], ["Si", 0.483, 0.4737, 0.4007], ["Si", 0.7747, 0.7526, 0.4037], ["Si", 0.1215, 0.3673, 0.36], ["Si", 0.3793, 0.1206, 0.3583], ["Si", 0.1192, 0.8817, 0.3597], ["Si", 0.3801, 0.621, 0.3611], ["Si", 0.6285, 0.3723, 0.3609], ["Si", 0.8747, 0.1189, 0.3683], ["Si", 0.6324, 0.8705, 0.365], ["Si", 0.8758, 0.625, 0.3585], ["Si", 0.9937, 0.2414, 0.3219], ["Si", 0.2482, 0.0013, 0.3193], ["Si", 0.0015, 0.75, 0.3195], ["Si", 0.2477, 0.4993, 0.321], ["Si", 0.5023, 0.2507, 0.3199], ["Si", 0.7505, 0.0004, 0.3233], ["Si", 0.5042, 0.7519, 0.3218], ["Si", 0.7485, 0.4996, 0.3198], ["Si", 0.125, 0.125, 0.2803], ["Si", 0.375, 0.375, 0.2803], ["Si", 0.125, 0.625, 0.2803], ["Si", 0.375, 0.875, 0.2803], ["Si", 0.625, 0.125, 0.2803], ["Si", 0.875, 0.375, 0.2803], ["Si", 0.625, 0.625, 0.2803], ["Si", 0.875, 0.875, 0.2803], ["Si", 0.0, 0.0, 0.2403], ["Si", 0.25, 0.25, 0.2403], ["Si", 0.0, 0.5, 0.2403], ["Si", 0.25, 0.75, 0.2403], ["Si", 0.5, 0.0, 0.2403], ["Si", 0.75, 0.25, 0.2403], ["Si", 0.5, 0.5, 0.2403], ["Si", 0.75, 0.75, 0.2403], ["Si", 0.125, 0.375, 0.2002], ["Si", 0.375, 0.125, 0.2002], ["Si", 0.125, 0.875, 0.2002], ["Si", 0.375, 0.625, 0.2002], ["Si", 0.625, 0.375, 0.2002], ["Si", 0.875, 0.125, 0.2002], ["Si", 0.625, 0.875, 0.2002], ["Si", 0.875, 0.625, 0.2002], ["Si", 0.0, 0.25, 0.1602], ["Si", 0.25, 0.0, 0.1602], ["Si", 0.0, 0.75, 0.1602], ["Si", 0.25, 0.5, 0.1602], ["Si", 0.5, 0.25, 0.1602], ["Si", 0.75, 0.0, 0.1602], ["Si", 0.5, 0.75, 0.1602], ["Si", 0.75, 0.5, 0.1602], ["Si", 0.125, 0.125, 0.1201], ["Si", 0.375, 0.375, 0.1201], ["Si", 0.125, 0.625, 0.1201], ["Si", 0.375, 0.875, 0.1201], ["Si", 0.625, 0.125, 0.1201], ["Si", 0.875, 0.375, 0.1201], ["Si", 0.625, 0.625, 0.1201], ["Si", 0.875, 0.875, 0.1201], ["Si", 0.0045, 0.0008, 0.08], ["Si", 0.2459, 0.2504, 0.0791], ["Si", 0.0003, 0.5022, 0.0788], ["Si", 0.2492, 0.7489, 0.0794], ["Si", 0.5036, 0.9987, 0.0804], ["Si", 0.7477, 0.2504, 0.0807], ["Si", 0.5006, 0.5003, 0.0797], ["Si", 0.7499, 0.7487, 0.0786], ["Si", 0.1215, 0.3772, 0.0372], ["Si", 0.3784, 0.1236, 0.0419], ["Si", 0.1295, 0.8768, 0.0385], ["Si", 0.3736, 0.6227, 0.0389], ["Si", 0.6203, 0.3694, 0.0398], ["Si", 0.8794, 0.1318, 0.042], ["Si", 0.6276, 0.8783, 0.0379], ["Si", 0.8758, 0.6254, 0.0371], ["Si", 0.97, 0.2753, 0.9974], ["Si", 0.2779, 0.9886, 0.9998], ["Si", 0.9842, 0.7733, 0.9985], ["Si", 0.2735, 0.4756, 0.998], ["Si", 0.4798, 0.2578, 0.9987], ["Si", 0.7779, 0.9932, 0.0015], ["Si", 0.4769, 0.771, 0.0011], ["Si", 0.7591, 0.4794, 0.0014], ["O", 0.7345, 0.676, 0.4412], ["O", 0.6339, 0.8458, 0.5878], ["O", 0.8656, 0.1135, 0.8033], ["O", 0.1501, 0.4033, 0.7935], ["O", 0.9637, 0.7959, 0.5886], ["O", 0.267, 0.8977, 0.8032], ["O", 0.1623, 0.8376, 0.8852], ["O", 0.7904, 0.8491, 0.8245], ["O", 0.6454, 0.0439, 0.6446], ["Ta", 0.7957, 0.4769, 0.8452], ["Sr", 0.717, 0.2564, 0.9258], ["O", 0.0353, 0.9965, 0.4522], ["Ta", 0.2639, 0.9408, 0.8581], ["O", 0.6354, 0.7599, 0.7467], ["O", 0.8783, 0.8158, 0.6756], ["Sr", 0.4856, 0.4913, 0.8234], ["O", 0.9619, 0.587, 0.8416], ["Sr", 0.2728, 0.3228, 0.7433], ["Ta", 0.3003, 0.9593, 0.5672], ["O", 0.2345, 0.512, 0.954], ["O", 0.2047, 0.7535, 0.437], ["O", 0.0514, 0.6159, 0.6462], ["Sr", 0.0304, 0.0008, 0.9413], ["Ta", 0.808, 0.0126, 0.8427], ["Sr", 0.1049, 0.2353, 0.6235], ["O", 0.3692, 0.3583, 0.9885], ["O", 0.2371, 0.2195, 0.4418], ["O", 0.9098, 0.5254, 0.7206], ["O", 0.1245, 0.8755, 0.7369], ["Sr", 0.692, 0.4825, 0.6877], ["O", 0.1445, 0.0717, 0.6769], ["Sr", 0.3272, 0.3974, 0.4762], ["O", 0.3795, 0.8803, 0.9852], ["O", 0.8913, 0.2805, 0.6023], ["Sr", 0.2195, 0.2794, 0.9291], ["O", 0.461, 0.0109, 0.5466], ["O", 0.0171, 0.2204, 0.9559], ["O", 0.7478, 0.0575, 0.96], ["Sr", 0.7206, 0.9445, 0.7054], ["O", 0.8801, 0.8559, 0.4161], ["O", 0.1271, 0.6756, 0.7959], ["O", 0.6776, 0.0698, 0.8726], ["Sr", 0.0603, 0.2052, 0.8314], ["O", 0.112, 0.161, 0.7587], ["O", 0.3977, 0.6875, 0.7828], ["Ta", 0.1238, 0.5041, 0.8365], ["O", 0.1131, 0.3745, 0.6893], ["O", 0.2264, 0.9028, 0.5207], ["O", 0.419, 0.8992, 0.8753], ["Sr", 0.3123, 0.6792, 0.9153], ["O", 0.1044, 0.3799, 0.8736], ["Sr", 0.8787, 0.271, 0.754], ["O", 0.8841, 0.8885, 0.9913], ["O", 0.5494, 0.6646, 0.6736], ["Ta", 0.9086, 0.7178, 0.6331], ["O", 0.5328, 0.6325, 0.881], ["Ta", 0.069, 0.0375, 0.724], ["Ta", 0.5789, 0.0001, 0.5952], ["Sr", 0.5011, 0.2067, 0.6602], ["O", 0.684, 0.5285, 0.9629], ["O", 0.517, 0.7186, 0.9574], ["O", 0.5138, 0.4921, 0.447], ["O", 0.4175, 0.0073, 0.6197], ["Ta", 0.6494, 0.6503, 0.9201], ["O", 0.4938, 0.043, 0.4441], ["Sr", 0.1675, 0.6388, 0.5696], ["O", 0.1743, 0.3969, 0.57], ["O", 0.1812, 0.6126, 0.725], ["O", 0.6367, 0.3619, 0.6268], ["O", 0.4155, 0.3033, 0.5336], ["Sr", 0.5605, 0.8303, 0.8168], ["O", 0.0282, 0.5346, 0.4387], ["Sr", 0.5718, 0.1596, 0.4978], ["O", 0.3663, 0.3751, 0.4041], ["Ta", 0.4982, 0.6777, 0.7262], ["O", 0.7123, 0.5659, 0.8075], ["O", 0.3847, 0.5412, 0.583], ["O", 0.8662, 0.3849, 0.4141], ["O", 0.2165, 0.571, 0.5005], ["O", 0.2345, 0.0571, 0.9602], ["Sr", 0.5602, 0.9767, 0.9295], ["O", 0.6711, 0.3789, 0.8651], ["Sr", 0.5732, 0.6397, 0.6028], ["O", 0.6635, 0.2585, 0.7288], ["Sr", 0.2598, 0.0045, 0.4579], ["O", 0.7047, 0.2525, 0.4481], ["O", 0.0334, 0.7524, 0.9544], ["Sr", 0.2771, 0.8942, 0.6632], ["O", 0.7159, 0.8036, 0.915], ["Ta", 0.3393, 0.3781, 0.5776], ["O", 0.5954, 0.0283, 0.7775], ["O", 0.9432, 0.0061, 0.8754], ["Sr", 0.0053, 0.9328, 0.5273], ["Sr", 0.7226, 0.4825, 0.4711], ["O", 0.7207, 0.3956, 0.5421], ["O", 0.277, 0.815, 0.5966], ["Sr", 0.9346, 0.7533, 0.8903], ["Ta", 0.2418, 0.7587, 0.7668], ["O", 0.2215, 0.1012, 0.8695], ["O", 0.904, 0.065, 0.7179], ["O", 0.4204, 0.1545, 0.7229], ["O", 0.8925, 0.3625, 0.8183], ["O", 0.5234, 0.2025, 0.9568], ["Ta", 0.1083, 0.6529, 0.4697], ["O", 0.4561, 0.2859, 0.793], ["O", 0.67, 0.1387, 0.5682], ["O", 0.5062, 0.5094, 0.7352], ["O", 0.2741, 0.5616, 0.8545], ["O", 0.8547, 0.3706, 0.9842], ["Ta", 0.734, 0.2978, 0.5856], ["Ta", 0.0636, 0.5328, 0.6964], ["O", 0.792, 0.5768, 0.8948], ["O", 0.374, 0.8779, 0.4076], ["O", 0.3371, 0.2923, 0.6248], ["O", 0.3551, 0.7842, 0.7174], ["Ta", 0.5417, 0.1811, 0.7602], ["Sr", 0.88, 0.6916, 0.7793], ["O", 0.7816, 0.6072, 0.628], ["O", 0.176, 0.067, 0.5798], ["O", 0.0139, 0.7247, 0.5068]]}, "definitions": "The barrier for holes is the channel's valence edge less the insulator's, and that for electrons is the insulator's conduction edge less the channel's. By our own rule, the glass's valence edge passes over one filled level for every 20 anions, which in oxides usually puts it 0.2 to 0.7 eV under the highest, and with nitrogen can put it further. Its conduction edge passes over up to as many empty levels that are spread over fewer than ten atoms.", "run_times": ["r²SCAN and HSE06 on the channel's crystal in our DFT code (8 atoms): 26 s on 16 vCPUs (Intel Xeon).", "melt, quench and vibrations of the glass with PET-MAD, 6 runs (104 atoms): 2,223 to 2,954 s each on 4 vCPUs (AMD EPYC).", "r²SCAN relaxation of the glass in our DFT code, 6 runs (104 atoms): 167 to 684 s each on 16 vCPUs (AMD EPYC).", "levels of the glass in our DFT code, once with HSE06 and twice with dielectric-dependent PBE0, 6 runs (104 atoms): 292 to 450 s each on 16 vCPUs (AMD EPYC).", "melt and quench of the insulator on the channel with PET-MAD, 10 runs (208 atoms): 843 to 2,215 s each on 16 vCPUs (AMD EPYC, Intel Xeon).", "r²SCAN relaxation of the stack in our DFT code, 10 runs (208 atoms): 135 to 441 s each on 16 vCPUs (AMD EPYC, Intel Xeon)."]}